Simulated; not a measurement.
{"formula": "Na8I3Br4", "space_group": "C2/m", "property": "electric field gradients and quadrupole couplings", "method": {"name": "r²SCAN+rVV10", "program": "dft", "known_error": "In our tests on 74 crystals, none a known magnet or with a U, 83 quadrupole couplings lay typically 10% from the measured ones, but small ones can be far off, and in four salts with nearly degenerate d orbitals Fe's Mössbauer splittings were mostly 1.6 to 3 times too large."}, "notes": ["The gradients are for atoms at rest. Vzz is the tensor's principal value of largest size. A coupling is the size of eQVzz/h, for the isotope's tabulated quadrupole moment Q (Stone, IAEA, INDC(NDS)-0833, 2021). A site's number counts its element's sites in the structure's order.", "Spin–orbit coupling is left out, which can move the gradients at and beside I. In our tests it moved some heavy elements' by next to nothing, and Bi's in Bi₂Se₃ by over half.", "The gradients are those of the magnetic state, whose order, uneven filling of the orbitals or slight distortion can give a site a gradient or an asymmetry that the structure's symmetry forbids. Where it makes a site's atoms differ, the largest is given. An NQR line leaves out the hyperfine field of that order, which would split it.", "The remaining notes are on the crystal's structure and ground state.", "Without a U, r²SCAN+rVV10 can turn an insulating oxide or halide with moments into a metal.", "r²SCAN+rVV10 can give a metal moments that are too large, or that the real one lacks, and can choose the wrong order."], "caution": "Some of these results are doubtful; see the notes after them.", "values": {"sites": {"Na1": {"Vzz_1e21_V_per_m2": -0.17, "asymmetry": 0.92, "isotope": "23Na", "quadrupole_coupling_size_MHz": 0.425, "highest_NQR_line_MHz": 0.241}, "Na2": {"Vzz_1e21_V_per_m2": -0.35, "asymmetry": 0.74, "isotope": "23Na", "quadrupole_coupling_size_MHz": 0.878, "highest_NQR_line_MHz": 0.478}, "Na3": {"Vzz_1e21_V_per_m2": 0.26, "asymmetry": 0.78, "isotope": "23Na", "quadrupole_coupling_size_MHz": 0.65, "highest_NQR_line_MHz": 0.357}, "Na4": {"Vzz_1e21_V_per_m2": 0.33, "asymmetry": 0.56, "isotope": "23Na", "quadrupole_coupling_size_MHz": 0.841, "highest_NQR_line_MHz": 0.442}, "I1": {"Vzz_1e21_V_per_m2": 3.0, "asymmetry": 0.31, "isotope": "127I", "quadrupole_coupling_size_MHz": 49.8, "highest_NQR_line_MHz": 14.7}, "I2": {"Vzz_1e21_V_per_m2": -3.9, "asymmetry": 0.75, "isotope": "127I", "quadrupole_coupling_size_MHz": 64.9, "highest_NQR_line_MHz": 17.9}, "Br1": {"Vzz_1e21_V_per_m2": 1.04, "asymmetry": 0.3, "Vzz_axis": "at 32° to its shortest bond (to Na)", "isotope": "79Br", "quadrupole_coupling_size_MHz": 7.74, "highest_NQR_line_MHz": 3.93}, "Br2": {"Vzz_1e21_V_per_m2": 1.61, "asymmetry": 0.97, "Vzz_axis": "at 48° to its shortest bond (to Na)", "isotope": "79Br", "quadrupole_coupling_size_MHz": 12.0, "highest_NQR_line_MHz": 6.88}, "Br3": {"Vzz_1e21_V_per_m2": -2.02, "asymmetry": 0.79, "Vzz_axis": "at 39° to its shortest bond (to Na)", "isotope": "79Br", "quadrupole_coupling_size_MHz": 15.1, "highest_NQR_line_MHz": 8.29}}}, "structure": {"cell": {"a": 12.231, "b": 12.257, "c": 8.643, "beta": 134.83}, "sites": [["Na", "4g", 0, 0.257, 0], ["Na", "4h", 0, 0.2507, 0.5], ["Na", "4i", 0.2563, 0, 0.0001], ["Na", "4i", 0.2579, 0, 0.5139], ["I", "2a", 0, 0, 0], ["I", "4f", 0.25, 0.25, 0.5], ["Br", "2b", 0, 0.5, 0], ["Br", "2d", 0, 0.5, 0.5], ["Br", "4e", 0.25, 0.25, 0]], "relaxed_in": "r²SCAN+rVV10", "starting_structure": "a calculated one from the Alexandria database"}, "ground_state": {"method": "r²SCAN+rVV10", "program": "dft", "energy_above_hull_meV_per_atom": 75, "magnetic_order": "ferromagnetic", "kind_of_order_is_decided_in_this_method": false}, "notes_on_the_results": {"notes": ["At Br1, a coarser mesh of k-points changes the gradient by 6%.", "By Löwdin's projections, Br1's p orbital along the axis of Vzz holds 1.91 electrons, and the two across it 1.92 each on average; Br2's p orbital along the axis of Vzz holds 1.92 electrons, and the two across it 1.92 each on average; Br3's p orbital along the axis of Vzz holds 1.92 electrons, and the two across it 1.91 each on average. These counts move charge from anions to cations, so they compare only between sites with like neighbours, and to about 0.03 electron. In our tests an imbalance of under 0.2 electron followed the gradient poorly.", "At Na1, Na2, Na3, Na4, I1 and I2, a coarser mesh of k-points may change the gradient by up to a quarter, or by 0.04 × 10²¹ V/m² where it is small.", "Where the asymmetry is near 1, Vzz's sign and axis say little.", "The remaining notes are on the crystal's structure and ground state.", "The magnetic order is undecided, since no order with opposed spins was tried."]}, "run_times": {"this_property": ["r²SCAN+rVV10 single point with electric field gradients, 2 runs (15 atoms, spin-polarised): 78 s (192 k-points) and 2.2 min (432 k-points) on 16 vCPUs (Intel Xeon).", "r²SCAN+rVV10 single point (15 atoms, 192 k-points, spin-polarised): 98 s on 16 vCPUs (Intel Xeon).", "Together these used 82 vCPU-minutes."]}}